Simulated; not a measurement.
{"formula": "Rb2AgCuBr4Cl2", "space_group": "I4/mmm", "property": "orbital make-up of the electronic states", "method": {"name": "r²SCAN+U+rVV10 (U = 3 eV on Cu), with Löwdin's projections of the states", "program": "our DFT code", "known_error": "In our tests on eleven compounds of Cr to Ni, VASP's U, which acts on other orbitals than our DFT code's, gave the d states 1 to 9 points more of the valence edge, in one made the lowest empty state another band's, and moved the d states' centre up by up to 0.4 eV and the anion's p down by up to 0.6 in the five where those were compared, while another choice of orbitals often changes a share by 10 to 60% of itself."}, "notes": ["Our DFT code projects the states on free atoms' orbitals, made orthogonal by Löwdin's method, and our own script averages over energy, so counts and shares are approximate.", "A shell's centre is the mean energy of the middle 80% of its filled states, over all its element's atoms, and its marks are the means around their 10% and 90% points. Its count includes its share of the bonds, so a formally empty shell has one too.", "Energies are from the Fermi level, and states are counted down to −12 eV, or −17 for Rb 4p, Br 4p and Cl 3p. A shell may have gaps between its marks, so its centre is a mean and needn't be a level. Weight in a distant band can pull a mark far out, and the centre too.", "The U lowers the filled states of the shell that it acts on and raises the empty ones, so these figures depend on its size.", "Densities of states are of both spins, and are converged to about 5%, except beside narrow peaks and in dips. Those at the Fermi level are averaged over about 0.1 eV, so beside a steep edge they take in its tail.", "The empty d shell of Rb isn't projected on, though those of Ca, Sr and Ba are. So the other atoms' figures take in part of that weight, and can read up to about a fifth higher than they would beside one of those three.", "The rest of the states lies in shells that aren't named, such as most elements' outer s, or in no orbital, as between the atoms. Most metals' empty p shells aren't projected on, so their neighbours' counts and shares take in part of that weight.", "These states are calculated without spin–orbit coupling, which would split Br 4p and Rb 4p."], "caution": "The crystal's structure or ground state is in some doubt; see the notes after the results.", "values": {"filled_shells": {"Rb 4p": {"electrons_per_atom": 6.0, "centre_eV": -9.76, "lower_mark_eV": -9.8, "upper_mark_eV": -9.7}, "Ag 4d": {"electrons_per_atom": 9.6, "centre_eV": -3.77, "lower_mark_eV": -5.0, "upper_mark_eV": -1.7}, "Cu 3d": {"electrons_per_atom": 9.6, "centre_eV": -3.32, "lower_mark_eV": -4.4, "upper_mark_eV": -1.7}, "Br 4p": {"electrons_per_atom": 5.5, "centre_eV": -2.19, "lower_mark_eV": -4.5, "upper_mark_eV": -0.9}, "Cl 3p": {"electrons_per_atom": 5.6, "centre_eV": -2.35, "lower_mark_eV": -4.6, "upper_mark_eV": -1.1}}, "states_at_the_fermi_level_per_eV_per_atom": 0.17, "mean_states_per_eV_per_atom_in_ranges_from_the_fermi_level": {"−1.5 to 0 eV": 0.84, "−0.3 to 0 eV": 0.11, "0 to 0.3 eV": 0.3, "0 to 1.5 eV": 0.13}, "shares_at_the_fermi_level_percent": {"Br 4p": 47, "Cl 3p": 20, "Cu 3d": 16, "Ag 4d": 13, "the rest": 4}, "states_at_the_fermi_level_per_eV_per_atom_of_its_element": {"Ag 4d": 0.23, "Cu 3d": 0.28, "Br 4p": 0.2, "Cl 3p": 0.17}}, "structure": {"cell": {"a": 7.33, "c": 10.207}, "sites": [["Rb", "4d", 0, 0.5, 0.25], ["Ag", "2a", 0, 0, 0], ["Cu", "2b", 0, 0, 0.5], ["Br", "8h", 0.2655, 0.2655, 0], ["Cl", "4e", 0, 0, 0.2369]], "relaxed_in": "r²SCAN+U+rVV10 (U = 3 eV on Cu)", "starting_structure": "a calculated one from the Open Quantum Materials Database"}, "ground_state": {"method": "r²SCAN+U+rVV10", "program": "our DFT code", "energy_above_hull_meV_per_atom": 22, "magnetic_order": "none"}, "notes_on_the_results": {"notes": ["Within 1.5 eV of the Fermi level the density of states, per eV and atom and averaged over about 0.1 eV, is highest (1.66) at −1.35 eV. It stays above half of that from −2.48 to −0.83 eV, which reaches beyond those 1.5 eV. Within 1.5 eV of the Fermi level it is lowest (0.000) at the upper end of that range.", "The remaining notes are on the crystal's structure and ground state.", "The crystal comes out as a metal with its U, which suits insulators: a U favours moments, and an order of charges or orbitals that would open a gap can be missed."]}, "run_times": {"this_property": ["Our DFT code, r²SCAN+U+rVV10 single point with density of states (10 atoms, 7×7×7 k-mesh, 13×13×13 k-mesh for the density of states): 42 s on 16 vCPUs (Intel Xeon)."]}}